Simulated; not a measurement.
{"formula": "Cu2GaAlSe4", "space_group": "I-4", "property": "lattice thermal conductivity", "of": {"temperature_K": 600}, "method": {"name": "the phonons' Boltzmann equation with three-phonon, four-phonon and isotope scattering, and wave-like tunnelling between branches, on forces from r²SCAN", "program": "The DFT code, phono3py 4.13 and FourPhonon 1.3, with our own scripts for the force constants", "known_error": "In our test of r²SCAN near 300 K on 7 crystals with such strongly damped phonons, it was typically a factor of 1.4 from the measured value, and mostly too low."}, "notes": ["Ga and Al are ordered here on sites with like surroundings, over which a real sample may mix them at random. The conductivity is the ordered model's. Scattering by disorder is left out, so the disordered alloy's may be several times lower, above all where it mixes unlike masses.", "The conductivity is a mean over directions, for the perfect lattice as it is at 0 K, whether or not that survives to this temperature.", "The force constants were fitted to the forces in 178 randomly displaced supercells, with Born charges found by perturbation theory with r²SCAN.", "The strongest bonds set the cubic forces' share, which says little of a loosely held atom.", "The carriers' medians are weighted by the heat that each mode carries, and that of the free path needn't be the product of the other two. These medians follow whichever modes still carry the heat, so more scattering can raise them.", "Branches are counted from the lowest at each wavevector.", "The phonons' mesh has 1,210 wavevectors, and a listed mode's share of the heat is that of all its equivalent wavevectors together. The modes nearest Γ also stand for the longer waves that the mesh misses, so their shares, and those of the lowest frequencies, depend on the mesh. The four-phonon rates are sampled at random, so the lifetime and share of a mode that is scattered mostly that way can be far off.", "Tunnelling between branches is in the conductivity, and is left out of the shares of the heat and of the medians.", "The grains' walls are taken to scatter every phonon. The values by axis within one grain have the bulk crystal's tunnelling.", "An element's sites are numbered in the order in which the structure lists them.", "Wavevectors q are in the reciprocal axes of the conventional cell.", "The remaining notes are on the crystal's structure and ground state.", "r²SCAN puts Cu's and Ag's filled d levels too high, so such a compound's gap is typically 0.6 to 1.1 eV too narrow, and can close."], "caution": "Some of these results are doubtful; see the notes after them.", "structure": {"cell": {"a": 5.603, "c": 11.068}, "sites": [["Cu", "2a", 0, 0, 0], ["Cu", "2c", 0, 0.5, 0.25], ["Ga", "2b", 0, 0, 0.5], ["Al", "2d", 0, 0.5, 0.75], ["Se", "8g", 0.2483, 0.2494, 0.8741]], "relaxed_in": "r²SCAN", "starting_structure": "a calculated one from the Materials Project"}, "values": {"conductivity_W_per_m_K": 3.0, "conductivity_by_axis_W_per_m_K": {"a": 3.0, "b": 3.0, "c": 3.0}, "isotopically_pure_conductivity_W_per_m_K": 3.0, "conductivity_in_100_nm_grains_W_per_m_K": 1.6, "conductivity_by_axis_within_one_100_nm_grain_W_per_m_K": {"a": 1.6, "b": 1.6, "c": 1.5}, "frequency_below_which_heat_is_carried_in_100_nm_grains_cm-1": {"50%": 42, "90%": 87}, "percent_of_heat_by_the_lowest_three_branches_in_100_nm_grains": 81, "lattice_thermal_diffusivity_mm2_per_s": 1.6, "isochoric_heat_capacity_MJ_per_m3_K": 1.87, "heat_carriers": {"median_free_path_nm": 97, "median_speed_km_per_s": 2.5, "median_lifetime_ps": 33, "percent_of_heat_capacity_that_carries_half_the_heat": 0.25}, "frequency_below_which_heat_is_carried_cm-1": {"50%": 29, "90%": 61}, "percent_of_heat_by_frequency_cm-1": {"0 to 20": 27, "20 to 30": 27, "30 to 40": 15, "40 to 50": 12, "50 to 60": 8, "60 to 70": 2, "70 to 80": 3, "80 to 90": 1, "over 90": 5}, "percent_of_heat_by_branch": {"1": 38, "2": 33, "3": 19, "4": 1, "5": 2, "6": 1, "7 to 24": 5}, "modes_that_carry_the_most_heat": [{"branch": 2, "at": "q = (1/11, 0, 0)", "equivalent_wavevectors": 4, "frequency_cm-1": 15, "speed_km_per_s": 2.8, "lifetime_ps": 200, "percent_of_heat": 7.3}, {"branch": 1, "at": "q = (1/11, 0, 0)", "equivalent_wavevectors": 4, "frequency_cm-1": 15, "speed_km_per_s": 2.7, "lifetime_ps": 160, "percent_of_heat": 5.8}, {"branch": 3, "at": "q = (1/11, 0, 0)", "equivalent_wavevectors": 4, "frequency_cm-1": 23, "speed_km_per_s": 4.3, "lifetime_ps": 56, "percent_of_heat": 5.0}, {"branch": 1, "at": "q = (1/11, 0, 1/5)", "equivalent_wavevectors": 8, "frequency_cm-1": 16, "speed_km_per_s": 1.9, "lifetime_ps": 150, "percent_of_heat": 4.9}, {"branch": 3, "at": "q = (1/11, 0, 1/5)", "equivalent_wavevectors": 8, "frequency_cm-1": 38, "speed_km_per_s": 4.5, "lifetime_ps": 22, "percent_of_heat": 4.0}, {"branch": 2, "at": "q = (1/11, 1/11, 1/5)", "equivalent_wavevectors": 8, "frequency_cm-1": 22, "speed_km_per_s": 2.2, "lifetime_ps": 85, "percent_of_heat": 3.2}, {"branch": 2, "at": "q = (1/11, 0, 1/5)", "equivalent_wavevectors": 8, "frequency_cm-1": 23, "speed_km_per_s": 2.8, "lifetime_ps": 45, "percent_of_heat": 3.1}, {"branch": 3, "at": "q = (0, 0, 1/5)", "equivalent_wavevectors": 2, "frequency_cm-1": 26, "speed_km_per_s": 4.3, "lifetime_ps": 61, "percent_of_heat": 3.1}], "heat_capacity_weighted_anharmonic_linewidth_percent_of_frequency": 4.5, "that_linewidth_without_four_phonon_scattering_percent": 2.5, "cubic_forces_at_classical_thermal_displacements_percent_of_harmonic": 29, "four_phonon_percent_of_heat_carrying_phonons_scattering": 25, "tunnelling_percent_of_conductivity": 5}, "ground_state": {"method": "r²SCAN", "program": "dft", "energy_above_hull_meV_per_atom": 1, "magnetic_order": "none"}, "notes_on_the_results": {"notes": ["The conductivity would be 33% higher without four-phonon scattering, and unchanged in the relaxation-time approximation.", "Our own correction for the longest sound waves, which phono3py's mesh samples poorly, gives 19% of the conductivity.", "Tunnelling isn't calculated again for the mean values without four-phonon scattering, with one isotope of each element and in grains, but is held at 0.15 W/(m K).", "By the fitted force constants, the lowest optical mode at Γ is 65 cm⁻¹, moving the atoms mostly perpendicular to c, with 57% of its kinetic energy on Cu (31% on Cu2 and 26% on Cu1) and 38% on Se; and the lowest mode of the waves that double the cell, at q = (1/2, 1/2, 0), is 52 cm⁻¹, with 50% of its kinetic energy on Cu (29% on Cu2 and 21% on Cu1) and 44% on Se.", "At 600 K its phonons are strongly damped. Heat then also shifts their frequencies, which is left out, and can change the value by a third or more.", "A separate calculation of its harmonic spectrum, by frozen waves, found no imaginary mode at its own wavevectors."]}, "run_times": {"this_property": ["Drawing of randomly displaced supercells: 2 s on 4 vCPUs (AMD EPYC).", "r²SCAN single point, 68 runs: from 9 s (40 atoms, 9 k-points) to 33 s (40 atoms, 24 k-points) on 16 vCPUs, summing to 17 min.", "r²SCAN single point, 114 runs: from 16 s (24 atoms, 12 k-points) to 50 s (32 atoms, 12 k-points) on 4 vCPUs (AMD EPYC), summing to 61 min.", "r²SCAN DFPT permittivity and Born charges with their ground state (8 atoms, 128 k-points, 432-point k-mesh for the density and further k-points of its own for the field's response): 2.7 min on 4 vCPUs (Intel Xeon 6975P-C).", "phono3py and FourPhonon, phonon Boltzmann transport with three-phonon scattering and randomly sampled four-phonon processes, after a fit of force constants to given forces (8 atoms, 1,210 three-phonon q-points): 3.9 min on 16 vCPUs (AMD EPYC).", "Together these used 9.8 vCPU-hours."]}}